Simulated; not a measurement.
{"formula": "Te", "space_group": "P3_121", "property": "relaxed structure and ground state", "method": {"name": "r²SCAN+D3", "program": "dft", "in_general": "The crystal is relaxed with density functional theory in a plane-wave PAW code, using r²SCAN+D3, with spin. That is r²SCAN, a meta-GGA functional, with the D3(BJ) correction for dispersion forces. DFT starts from a learned potential's guess (PET-MAD or PET-OMat) where that lies near the starting structure, and from the starting structure too where the guess goes far. A few collinear magnetic orders are tried wherever a moment survives, and the relaxation keeps the starting symmetry unless such an order lowers it. All this is at 0 K, for perfectly ordered crystals, without zero-point energy, spin–orbit coupling or a Hubbard U. D3 adds an attraction between pairs of atoms, whose strength goes by their elements and their numbers of neighbours. It is used with Becke–Johnson damping and without its three-body term. D4 has one, but its pair terms differ too, since they depend on charges and have other fitted numbers. In the binding between layers, chains or molecules, that difference outweighed the triples in about half of 38 crystals that we compared. For some elements the pairs' strength can change abruptly with the number of neighbours, which put steps of up to 75 meV per atom in the energies of their measured crystals as we scaled the cells. Such steps turned up with Cr, Mn, Fe, Co, Ni, Ge, Mo, Tc, Ru, Pd, In, Sn, W, Re, Tl and Pb, though seldom with some of them.", "caveats": ["Spin–orbit coupling, which is left out, may narrow or close this gap. In our tests on 257 tellurides, pooled over methods from PBE and r²SCAN to hybrids and G₀W₀, it took 0.2 eV off the gap in the median, and up to 0.6."]}, "values": {"volume_Å3_per_atom": 34.36, "density_g_per_cm3": 6.17, "formation_energy_eV_per_atom": 0.0, "band_gap_eV": 0.36, "least_direct_gap_eV": 0.37, "magnetic_order": "none"}, "structure": {"cell": {"a": 4.479, "c": 5.932}, "sites": [["Te", "3a", 0.2635, 0, "1/3"]], "relaxed_in": "r²SCAN+D3", "starting_structure": "a measured one from the Crystallography Open Database", "before_relaxation": {"space_group": "P3_121", "cell": {"a": 4.457, "c": 5.929}, "sites": [["Te", "3a", 0.2633, 0, "1/3"]]}}, "measured": ["Measured at an unlisted temperature: a = 4.457 Å and c = 5.929 Å (Cherin and Unger, Acta Crystallographica 23, 670, 1967; COD 2310839). The relaxed volume is 1.0% larger. In the measured cell, the relaxed fractional coordinates put every atom within 0.01 Å of its measured place."], "notes_on_the_results": {"notes": ["Relaxed Te: space group P3_121, 3 atoms in the primitive cell, 34.36 Å³ per atom, 6.17 g/cm³", "Neighbours: Te has 2 Te at 2.84 Å (103° apart).", "The strongest bonds, judged by their lengths, form chains, and the shortest contact between those is Te–Te at 3.51 Å.", "Formation energy: 0.000 eV per atom, from trigonal Te (space group P3_121).", "Magnetism: no moments survive from a start with parallel spins.", "Band gap (r²SCAN+D3): 0.36 eV, indirect, from a point near k = (0.33, 0.33, 0.47) to H. At their nearest, the two edges' k-points lie 0.03 Å⁻¹ apart. The least direct gap is 0.37 eV, at a point near k = (0.33, 0.33, 0.49). Spin–orbit coupling, which is left out, may narrow or close this gap. In our tests on 257 tellurides, pooled over methods from PBE and r²SCAN to hybrids and G₀W₀, it took 0.2 eV off the gap in the median, and up to 0.6. Here k is in the reciprocal axes of the conventional cell."]}, "run_times": {"this_calculation": ["r²SCAN+D3 single point (3 atoms, 100 k-points, spin-polarised): 4 s on 4 vCPUs (AMD EPYC).", "r²SCAN+D3 relaxation, 2 runs (3 atoms): 10 s (525 k-points, 4 steps) and 11 s (240 k-points, 9 steps) on 4 vCPUs (Intel Xeon).", "r²SCAN+D3 single point with band energies, 4 runs (3 atoms, 288 k-points): from 5 s (bands at 14 k-points) to 7 s (bands at 132 k-points) on 4 vCPUs, summing to 24 s.", "s-dftd3, D3 dispersion energies at several volumes (3 atoms): 2 s on 4 vCPUs (AMD EPYC).", "Together these used 3.4 vCPU-minutes."]}}